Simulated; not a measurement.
{"formula": "Pt2Ag4Au5", "space_group": "C2/m", "property": "optical response and colour of a metal", "method": {"name": "r²SCAN", "program": "dft", "known_error": "In our tests on 21 metals, its reflectance near 633 nm missed the measured one by 4 percentage points in the median, but by 19 to 28 in copper, TiN and AuAl₂, and in an earlier test by 38 in VN."}, "notes": ["The spectrum is that of independent particles, without local fields or spin–orbit coupling. The free electrons' damping isn't calculated, but taken as 0.1 eV. The transitions between bands are smeared by 0.1 eV, and their lifetimes, which would smooth peaks and dips, are left out.", "A reflectance is a flat surface's at normal incidence, and the colour is that of its mirror reflection in daylight. They and ε are means over polarisations. The film is free-standing and has that mean ε, and the sunlight is AM1.5G. The sphere is far smaller than the wavelength, and a value for a range is a mean over photon energy.", "r²SCAN puts the filled d bands of Ag and Au too high, so any transitions from them begin too low, in a true metal by some tenths of an eV.", "The lowest plasmon is taken as the first energy at which ε₁ rises through zero with an ε₂ under 2, or under 5 if that zero is sharp."], "values": {"unscreened_plasma_energy_of_free_electrons_eV": 6.25, "least_unscreened_plasma_energy_over_polarisations_eV": 5.59, "polarisation_of_plasmon_and_onset": "in the direction in which the crystal conducts best", "lowest_plasmon_eV": null, "interband_onset_eV": null, "reflectance_percent": {"450 nm": 54, "550 nm": 63, "633 nm": 68, "650 nm": 69}, "permittivity_at_633_nm": {"ε1": -11, "ε2": 13}, "interband_ε2": {"0.5 eV": 98, "0.75 eV": 45, "1 eV": 24, "1.25 eV": 19, "1.5 eV": 17, "2 eV": 12, "3 eV": 8.4, "5 eV": 5.0}, "plasmonic_quality_−ε1/ε2_at_633_nm": 0.86, "colour_CIELAB": {"L*": 84, "a*": 1, "b*": 8, "C*": 8}, "sunlight_absorbed_by_an_opaque_piece_percent": 28, "daylight_through_a_10_nm_film_percent": 33, "width_of_hyperbolic_range_eV": 0.0, "absorption_of_a_small_sphere_in_water_um2_per_um3": {"400 to 700 nm": 24, "700 to 1350 nm": 3.9}, "mean_interband_ε2_from_800_to_2500_nm": 34}, "structure": {"cell": {"a": 12.598, "b": 2.865, "c": 11.843, "beta": 119.52}, "sites": [["Pt", "4i", 0.2738, 0, 0.9146], ["Ag", "4i", 0.3633, 0, 0.5495], ["Ag", "4i", 0.4517, 0, 0.1819], ["Au", "2a", 0, 0, 0], ["Au", "4i", 0.0907, 0, 0.6346], ["Au", "4i", 0.1819, 0, 0.2669]], "relaxed_in": "r²SCAN", "starting_structure": "a calculated one from the Alexandria database"}, "ground_state": {"method": "r²SCAN", "program": "dft", "energy_above_hull_meV_per_atom": 19, "magnetic_order": "none"}, "notes_on_the_results": {"notes": ["The free electrons' plasma energy is 6.25 eV (7.0 along b, 6.1 at 54° from c and 5.6 at 24° from a). The plasmon is given for light polarised in the direction in which the crystal conducts best. That polarisation's ε₁ first rises through zero at 5.90 eV, but with an ε₂ of 4.1 that is too damped to count as a plasmon. With such a loss a zero counts only if its width is under a fifth of its energy, and this one's width is more than that energy. That polarisation has no plasmon up to 24 eV.", "For light polarised in the direction in which the crystal conducts best, the ε₂ of the transitions between bands is already over 1 at 0.3 eV, the lowest energy that is looked at, so no onset is given.", "The absorption of a small sphere of it in water has no strong, clear peak between 0.5 and 5 eV, but rises to 83 μm² per μm³ by 5 eV. The sphere's plasmon needs ε₁ near −3.5 and a small ε₂.", "From 5.78 eV to 6.10 eV, ε₁ is negative for one polarisation and positive for another. But to count as hyperbolic it has to be larger in size than ε₂ in both, and no such range is 0.05 eV wide. Within that stretch it comes nearest at 5.98 eV, where ε is −0.14 + 3.9i at 51° from c and 0.14 + 4.1i at 21° from a."]}, "run_times": {"this_property": ["r²SCAN single point with independent-particle optics (11 atoms, 400 k-points, 174 bands, k·p interpolation between the k-points): 83 s on 16 vCPUs (AMD EPYC)."]}}